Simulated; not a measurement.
{"title": "CH₃F breaking the last Si–O back bond of (*O)SiF₃, on amorphous SiO₂ with 4.1 F per nm² (after 1 HF), at site 2", "sort": "cleavage of the last back bond", "process": "chemical etching, by neutral molecules or atoms in a vacuum, with no ions, light or solvent", "equation": "(*O)SiF₃ + CH₃F(g) → *OCH₃ + SiF₄(g)", "notation": "A star marks an atom that is bound to the rest of the solid, a dot a dangling bond, and (g) one molecule or atom in the gas.", "surface": "amorphous SiO₂ with 4.1 F per nm². The surface had already been through (*O)₂SiF₂ + HF(g) → (*O)SiF₃ + *OH. Each earlier step gave the lowest such product that a search found, whatever its barrier. The values are those of this slab's site 2 alone, and a glass's other sites can differ widely, even with the same formula.", "molecules": ["CH₃F, fluoromethane"], "series": [{"series": "A molecule breaks one of a surface atom's bonds (the proton's relay: none; the surface: amorphous SiO₂ with 4.1 F per nm²; the site: 2; the bond: to *O (a back bond); the atom's end groups: F₃; the atom's bonds to the solid: 1; the earlier steps: 1 × HF)", "what_changes": "the etchant", "here": "CH₃F"}, {"series": "A molecule breaks one of a surface atom's bonds (the etchant: CH₃F; the proton's relay: none; the atom's end groups: F₃; the atom's bonds to the solid: 1; the earlier steps: 1 × HF; the kind of bond: one to the solid)", "what_changes": "the surface and its site", "here": "amorphous SiO₂ with 4.1 F per nm²; site 2; (*O)SiF₃; bond to *O (a back bond)"}, {"series": "A molecule breaks one of a surface atom's bonds (the etchant: CH₃F; the proton's relay: none; the surface: amorphous SiO₂ with 4.1 F per nm²; the site: 2; the atom's end groups at first: F₂; the kind of bond: one to the solid; the earlier steps' gas: HF)", "what_changes": "the number of earlier steps on that atom", "here": "1, (*O)SiF₃, bond to *O (a back bond)"}], "method": {"slab": "The slab was cut from a glass that the learned potential PET-MAD-S 1.6 quenched from the melt, and that r²SCAN+rVV10 relaxed to zero stress. Its lower part is held, and the cut bonds there are capped with H or OH. That potential chose which silanols to condense, and annealed the top, and r²SCAN+rVV10 then chose among several forms. F took the place of every silanol's OH, and one Si bears two. For this record DFT relaxed all but the 34 held atoms of the slab's 97 (Si₂₉H₇O₅₄F₇), in a periodic cell of 12.05 by 12.04 Å at 91° (1.45 nm²) that is 27.5 Å high. The cell's sides and the held atoms' places were set beforehand, with our DFT code, another plane-wave PAW code.", "dft": "Plane-wave PAW DFT in VASP 6.6.1, with a cutoff of 500 eV, the Γ point alone, Gaussian smearing of 0.01 eV and a dipole correction. Each gas is one molecule in a box, at the same cutoff. The PAW datasets are VASP's C_GW_new, F_GW_new, H_GW, O_GW_new and Si, whose projectors are applied in real space on slabs. Structures were converged on r²SCAN+rVV10's own forces, to 0.03 eV/Å unless a doubt says otherwise, by our optimiser, in which a learned potential only chooses the next point. Each energy is then a single point from a fresh start, with its total moment held at a whole number. Where a closed shell on a slab had orbitals that polarise easily, or a narrow gap, a start with opposed moments was tried too, and a triplet if that won, if the gap was narrow or, in r²SCAN+rVV10, if one atom had filled and empty levels close together. A molecule with a small gap was tried at other total moments. Other methods began from r²SCAN+rVV10's moments, and on a slab kept an open shell's total. The lowest state is given, and that search can miss a lower one. The values in HSE06-D3(BJ), rev-vdW-DF2 and RPBE are such single points on r²SCAN+rVV10's structures, and not those methods' own minima or saddles. RPBE has no dispersion term, so can put a state that dispersion binds, as it does a large adsorbed molecule, far too high. Short launches in RPBE start each run, seed its spins, and print the charges of r²SCAN+rVV10's orbitals, which they then hold still. Their energies and forces, of which VASP can warn, aren't used. HSE06's exact exchange is on VASP's coarser grid (PRECFOCK = Fast), which by an estimate puts about 1% of such cases off by 0.02 to 0.05 eV, or over 10% of a small value.", "search": "Paths were searched with the potential PET-MAD (PET-MAD-S 1.6, learned from r²SCAN without spin), with D3(BJ) added. From 1 choice of reacting atoms it relaxed 112 poses with the bonds half made, tried to climb from 20 of them to saddles, and drove the bonds from 10 other starts, and found 6 paths, repeats included. 4 of the lowest paths were then tried in DFT. The record gives one that runs downhill from the gas if there is one, and otherwise the lowest, preferring those without side reactions. Each saddle has a negative curvature in DFT, and was followed down on both sides. A lower path, or another reaction altogether, may exist. Any barrier between the gas and the path's start wasn't searched for in DFT. Beside those counts, a second search from 40 new starts, with another learned potential, offered DFT two further paths. The path that is given came from it. The lowest product was also sought by a second search, from new starts.", "clusters": "A value “on a cluster” is the slab's in HSE06-D3(BJ), plus the named method's less HSE06-D3(BJ)'s on CH6F4OSi2, which is cut from each structure around the reacting atoms, with H on its 3 cut bonds. A gas is its own cluster. Those runs are PySCF's, all-electron and scalar-relativistic (X2C), with density fitting and no counterpoise correction. The functionals are in x2c-TZVPPall with added diffuse functions, and the VV10 and rVV10 terms are evaluated on densities that were converged without them. CCSD(T) is on restricted Hartree–Fock orbitals in x2c-TZVPPall, with a frozen core, and without the empty natural orbitals that MP2 and HSE06 hardly fill. MP2 adds those orbitals and the step to x2c-QZVPPall with diffuse functions, without extrapolating. Whatever the cluster leaves out, such as most of a molecule's binding by dispersion, stays the hybrid's. As a test of the cut, the change from r²SCAN+rVV10 to HSE06-D3(BJ) in the barrier differs by 0.03 eV between cluster and slab, or 1% of that value. In six steps of deposition, ωB97M-V's values on a cluster lay a mean 0.07 eV (6%) from its values on the whole slab in our DFT code, mostly binding more, and 0.19 eV (25%) for one adsorption.", "zero_point_terms": "They are harmonic, from the vibrations of 11 atoms at and around the reacting bonds, with all the others held. DFT's are from central differences of 0.03 Å, which soften the turning of an X–H, so that a free H₂'s or HF's reads up to about 200i cm⁻¹. "}, "known_errors": ["Where 17 saddles from the same search were set against experiments, mostly for small molecules on silicon and metals, r²SCAN+rVV10's energy from the gas was off by 0.38 eV on average (70% of their mean size), and too low in 16. Against seven measured activation energies of eliminations from silanes, halodisilanes and germanes in the gas, r²SCAN+rVV10 with zero-point terms was off by 0.18 eV on average (8%), and missed our mark on the changes between like reactions (0.28 eV off, or about 100% of their mean size). On those molecules ωB97M-V (7%) and CCSD(T) (5%) met our marks. The highest step of one atom's removal didn't predict the measured activation energies of eight whole etches of Si and SiO₂, and missed our mark. Three of those, all by halogens or their atoms, had a stage for which no path to a stable product was found, and the other five were off by 0.8 eV on average (about 80%). These checks, and any counts of repeated searches, are from calculations in our DFT code, another code. The quickest 26 of 28 steps that were searched afresh in both codes had the same sort of outcome, though in one a search found only a part of the path. Their r²SCAN+rVV10 barriers and other energies differed by a mean 0.018 eV (under 2%), and by at most 0.05 eV but for two reaction energies (0.13 and 0.28 eV), whose searches probably found different products. The other 2 weren't compared.", "In a random 44 steps with a whole barrier, a harder search from another seed moved that by a mean 0.04 eV (3%), and lowered no highest saddle by over 0.05 eV, but in two it found only a barrier 0.3 or 0.5 eV (5 or 48%) higher. Of eight with a partial or stray path, it lowered one by 1.05 eV (75% of those barriers' mean). Of 11 with no barrier, it gave a saddle in one. ", "Energies are electronic ones, extrapolated to no smearing, with no zero-point, thermal or entropy terms and no spin–orbit coupling. They hold for this slab and coverage, and the slab's size wasn't varied for this case.", "A surface that earlier steps prepared may not be in its lowest form. "], "reacting_bonds": {"mechanism_searched": "The reacting Si atom gains F, and the O atom from which it parts gains CH₃.", "site_and_mechanism": "directly", "bonds_to_form": ["Si72–F102", "O70–C98"], "bonds_to_break": ["F102–C98", "Si72–O70"]}, "outcome": "One saddle was found on the path.", "values": [{"quantity": "barrier", "definition": "The energy of the saddle less that of the path's start.", "eV": {"r²SCAN+rVV10": 2.18, "CCSD(T) on a cluster": 2.54, "HSE06-D3(BJ)": 2.47, "rev-vdW-DF2": 2.15, "RPBE": 2.68, "ωB97M-V on a cluster": 2.4}, "agreement": "The slab's 3 methods with dispersion span 0.32 eV, or 15% of r²SCAN+rVV10's value.", "zero_point_term_to_add_eV": {"r²SCAN+rVV10": -0.04}}, {"quantity": "saddle's energy from the gas", "definition": "The energy of the saddle less that of the reactants apart. It's negative where the saddle lies below the gas's level.", "eV": {"r²SCAN+rVV10": 1.96, "CCSD(T) on a cluster": 2.39, "HSE06-D3(BJ)": 2.35, "rev-vdW-DF2": 2.02, "RPBE": 2.88, "ωB97M-V on a cluster": 2.23}, "agreement": "The slab's 3 methods with dispersion agree on the sign, and span 0.39 eV, or 20% of r²SCAN+rVV10's value. RPBE, without dispersion, has the same sign as r²SCAN+rVV10.", "zero_point_term_to_add_eV": {"r²SCAN+rVV10": -0.01}}, {"quantity": "reverse barrier", "definition": "The energy of the saddle less that of the path's end.", "eV": {"r²SCAN+rVV10": 2.43, "CCSD(T) on a cluster": 2.83, "HSE06-D3(BJ)": 2.73, "rev-vdW-DF2": 2.43, "RPBE": 2.96, "ωB97M-V on a cluster": 2.65}, "agreement": "The slab's 3 methods with dispersion span 0.30 eV, or 12% of r²SCAN+rVV10's value.", "zero_point_term_to_add_eV": {"r²SCAN+rVV10": -0.07}}, {"quantity": "largest rise", "definition": "Each method's own largest rise from one state to a later one, between the reactants and the products, among the states that it calculated. In r²SCAN+rVV10 it's from the path's start to the saddle.", "eV": {"r²SCAN+rVV10": 2.18, "CCSD(T) on a cluster": 2.54, "HSE06-D3(BJ)": 2.47, "rev-vdW-DF2": 2.15, "RPBE": 2.88, "ωB97M-V on a cluster": 2.4}, "agreement": "The slab's 3 methods with dispersion span 0.32 eV, or 15% of r²SCAN+rVV10's value.", "zero_point_term_to_add_eV": {"r²SCAN+rVV10": -0.04}}, {"quantity": "adsorption energy", "definition": "The energy of the path's start less that of the reactants apart. It's negative where the gas binds, before it reacts. Only places near the reacting sites were searched.", "eV": {"r²SCAN+rVV10": -0.22, "CCSD(T) on a cluster": -0.15, "HSE06-D3(BJ)": -0.12, "rev-vdW-DF2": -0.13, "RPBE": 0.21, "ωB97M-V on a cluster": -0.17}, "agreement": "The slab's 3 methods with dispersion agree on the sign, and span 0.10 eV, or 45% of r²SCAN+rVV10's value. RPBE, without dispersion, has the opposite sign to r²SCAN+rVV10.", "zero_point_term_to_add_eV": {"r²SCAN+rVV10": 0.03}}, {"quantity": "reaction energy", "definition": "The energy of the products apart less that of the reactants apart. It's negative where the step releases energy. The surface after was relaxed from this path's end, and may not be in its lowest form.", "eV": {"r²SCAN+rVV10": -0.05, "CCSD(T) on a cluster": -0.07, "HSE06-D3(BJ)": -0.02, "rev-vdW-DF2": -0.09, "RPBE": -0.26, "ωB97M-V on a cluster": -0.03}, "agreement": "The slab's 3 methods with dispersion agree on the sign, and span 0.07 eV. RPBE, without dispersion, has the same sign as r²SCAN+rVV10.", "zero_point_term_to_add_eV": {"r²SCAN+rVV10": 0.03}}, {"quantity": "reaction energy to the lowest product found", "definition": "The same equation's energy, to the lowest product of a separate search over sites and conformers, which a learned potential proposed and DFT relaxed. No path to that product was calculated. This case's series take this value. Its route or site: directly. In it O70 is bonded to C98 and Si79; C98 is bonded to H100, H99, H101 and O70.", "eV": {"r²SCAN+rVV10": -0.27, "HSE06-D3(BJ)": -0.28, "rev-vdW-DF2": -0.33, "RPBE": -0.37}, "agreement": "The slab's 3 methods with dispersion agree on the sign, and span 0.06 eV, or 22% of r²SCAN+rVV10's value. RPBE, without dispersion, has the same sign as r²SCAN+rVV10."}, {"quantity": "reaction energy before anything leaves", "definition": "The energy of the path's end less that of the reactants apart.", "eV": {"r²SCAN+rVV10": -0.46, "CCSD(T) on a cluster": -0.44, "HSE06-D3(BJ)": -0.39, "rev-vdW-DF2": -0.41, "RPBE": -0.08, "ωB97M-V on a cluster": -0.42}, "agreement": "The slab's 3 methods with dispersion agree on the sign, and span 0.07 eV, or 15% of r²SCAN+rVV10's value. RPBE, without dispersion, has the same sign as r²SCAN+rVV10.", "zero_point_term_to_add_eV": {"r²SCAN+rVV10": 0.06}}, {"quantity": "desorption energy of what leaves", "definition": "The energy of the products apart less that of the path's end. It includes the surface's relaxation afterwards, and no barrier to it was searched for. In r²SCAN+rVV10 its surface after the step lies 0.23 eV above the lowest product found, so a better way to the gas may need up to that much less.", "eV": {"r²SCAN+rVV10": 0.41, "CCSD(T) on a cluster": 0.37, "HSE06-D3(BJ)": 0.36, "rev-vdW-DF2": 0.32, "RPBE": -0.18, "ωB97M-V on a cluster": 0.39}, "agreement": "The slab's 3 methods with dispersion agree on the sign, and span 0.09 eV, or 22% of r²SCAN+rVV10's value. RPBE, without dispersion, has the opposite sign to r²SCAN+rVV10.", "zero_point_term_to_add_eV": {"r²SCAN+rVV10": -0.03}}], "rate_constants": {"about": "log₁₀ of rates in s⁻¹ over one saddle at one site, by harmonic transition-state theory. Each takes its method's energies, and r²SCAN+rVV10's quantum vibrations of the atoms that the zero-point terms cover, with those under 50 cm⁻¹ raised to that. The spread is that of the methods with dispersion. It isn't the whole error, since tunnelling, other paths, anharmonic motion and the other atoms' entropy are left out. None is given where a barrier is too low for the theory, or from a molecule that the method binds by under 3kT. They haven't been checked against measurements, and aren't rates of growth or etching.", "tables": [{"of": "From the gas over the saddle. It's for a free site and an ideal gas at 1 Torr, and holds while adsorbed molecules mostly desorb again. None is given where they would mostly fill the site.", "rates": [{"celsius": 25, "log10_per_second": {"r²SCAN+rVV10": -32.0, "CCSD(T) on a cluster": -39.2, "HSE06-D3(BJ)": -38.4, "rev-vdW-DF2": -32.9, "RPBE": -47.5, "ωB97M-V on a cluster": -36.4}, "spread_in_decades": 7.2}, {"celsius": 250, "log10_per_second": {"r²SCAN+rVV10": -17.6, "CCSD(T) on a cluster": -21.7, "HSE06-D3(BJ)": -21.3, "rev-vdW-DF2": -18.2, "RPBE": -26.5, "ωB97M-V on a cluster": -20.2}, "spread_in_decades": 4.1}, {"celsius": 600, "log10_per_second": {"r²SCAN+rVV10": -9.7, "CCSD(T) on a cluster": -12.2, "HSE06-D3(BJ)": -11.9, "rev-vdW-DF2": -10.1, "RPBE": -15.1, "ωB97M-V on a cluster": -11.3}, "spread_in_decades": 2.5}]}, {"of": "From the path's start over the saddle. The molecule can desorb instead, so this doesn't rank gases by how readily they react.", "rates": [{"celsius": 25, "log10_per_second": {"r²SCAN+rVV10": -25.2, "CCSD(T) on a cluster": -31.2, "HSE06-D3(BJ)": -30.1, "rev-vdW-DF2": -24.7, "RPBE": null, "ωB97M-V on a cluster": -28.9}, "spread_in_decades": 6.5}, {"celsius": 250, "log10_per_second": {"r²SCAN+rVV10": -9.8, "CCSD(T) on a cluster": null, "HSE06-D3(BJ)": null, "rev-vdW-DF2": null, "RPBE": null, "ωB97M-V on a cluster": -11.9}}]}, {"of": "Backwards from the path's end over the saddle. The molecule can desorb instead, so this doesn't rank gases by how readily they react.", "rates": [{"celsius": 25, "log10_per_second": {"r²SCAN+rVV10": -28.2, "CCSD(T) on a cluster": -35.0, "HSE06-D3(BJ)": -33.4, "rev-vdW-DF2": -28.2, "RPBE": null, "ωB97M-V on a cluster": -31.9}, "spread_in_decades": 6.8}, {"celsius": 250, "log10_per_second": {"r²SCAN+rVV10": -11.0, "CCSD(T) on a cluster": -14.9, "HSE06-D3(BJ)": -14.0, "rev-vdW-DF2": -11.0, "RPBE": null, "ωB97M-V on a cluster": -13.1}, "spread_in_decades": 3.9}, {"celsius": 600, "log10_per_second": {"r²SCAN+rVV10": -1.8, "CCSD(T) on a cluster": -4.1, "HSE06-D3(BJ)": -3.6, "rev-vdW-DF2": -1.8, "RPBE": null, "ωB97M-V on a cluster": -3.1}, "spread_in_decades": 2.3}]}]}, "states": {"about": "All of these are r²SCAN+rVV10's, unless a key names another method. An atom's number is its place in the cell, and a bonded neighbour is any atom within about 1.3 times the sum of the covalent radii, which at a saddle can be a mere contact. Energies count from the surface before the step, with any arriving gas far away. An imaginary wavenumber is from DFT's curvature along a direction that the optimiser's model gave, so its size is roughly a lower limit. Stiff vibrations are the harmonic ones above 1300 cm⁻¹, of the atoms around the reacting bonds alone. A slab's gap and edges are those of the whole thin slab at its k-points, surface states and underside included, so they aren't the material's own. Where a molecule has no bound empty level, its LUMO is a state of its box. The dipole is the whole cell's, and is positive where its positive end is on top. Bader's charges are from VASP's smooth valence density, in basins that critic2 found, and in tests lay up to 0.23 e from those of our DFT code (about 6% of Si's, and 10% of H's). ", "in_order": [{"state": "the surface before the step", "is": "a minimum", "lengths_Å": {"Si72–O70": 1.61}, "bonded_neighbours_Å": {"O70": "Si79 1.60, Si72 1.61", "Si72": "F96 1.56, F93 1.57, F92 1.57, O70 1.61"}, "bader_charges_e": {"O70": -1.61, "Si72": 3.28}, "gap_eV": {"r²SCAN+rVV10": 6.46, "HSE06-D3(BJ)": 7.63}, "band_edges_from_the_vacuum_eV": {"r²SCAN+rVV10": {"highest_filled": -8.87, "lowest_empty": -2.41}, "HSE06-D3(BJ)": {"highest_filled": -9.85, "lowest_empty": -2.22}}, "dipole_e_Å": -0.9, "angles_deg": {"Si72–O70–Si79": 138}}, {"state": "the arriving gas", "is": "a molecule of CH₃F", "lengths_Å": {"F102–C98": 1.39}, "stiff_vibrations_per_cm": [1467, 1481, 1483, 3018, 3108, 3110], "bonded_neighbours_Å": {"C98": "H101 1.09, H99 1.09, H100 1.09, F102 1.39", "F102": "C98 1.39"}, "bader_charges_e": {"C98": 0.56, "F102": -0.67}, "homo_lumo_gap_eV": {"r²SCAN+rVV10": 8.3, "HSE06-D3(BJ)": 9.04}}, {"state": "the path's start", "is": "a minimum", "energy_eV": -0.22, "lengths_Å": {"Si72–F102": 2.78, "O70–C98": 3.18, "F102–C98": 1.4, "Si72–O70": 1.61}, "stiff_vibrations_per_cm": [1465, 1478, 1482, 3033, 3128, 3143], "bonded_neighbours_Å": {"O70": "Si79 1.60, Si72 1.61", "Si72": "F96 1.56, F93 1.56, F92 1.58, O70 1.61", "C98": "H100 1.09, H101 1.09, H99 1.09, F102 1.40", "F102": "C98 1.40"}, "bader_charges_e": {"O70": -1.61, "Si72": 3.28, "C98": 0.55, "F102": -0.67, "sum over the atoms from the gas": 0.01}, "gap_eV": {"r²SCAN+rVV10": 6.45, "HSE06-D3(BJ)": 7.61}, "dipole_e_Å": -0.84}, {"state": "the saddle", "is": "a saddle", "energy_eV": 1.96, "lengths_Å": {"Si72–F102": 1.71, "O70–C98": 2.23, "F102–C98": 2.22, "Si72–O70": 1.71}, "angles_deg": {"C98–F102–Si72": 100, "O70–Si72–F102": 84, "F102–C98–O70": 62, "Si72–O70–C98": 99}, "imaginary_wavenumber_per_cm": 402, "stiff_vibrations_per_cm": [1409, 1427, 3099, 3292, 3334], "bonded_neighbours_Å": {"O70": "Si79 1.61, Si72 1.71", "Si72": "F93 1.59, F96 1.59, F92 1.66, F102 1.71, O70 1.71", "C98": "H101 1.08, H99 1.08, H100 1.08", "F102": "Si72 1.71"}, "bader_charges_e": {"O70": -1.53, "Si72": 3.3, "C98": 0.06, "F102": -0.78}, "gap_eV": {"r²SCAN+rVV10": 3.5, "HSE06-D3(BJ)": 4.8}, "dipole_e_Å": -0.73}, {"state": "the path's end", "is": "a minimum", "energy_eV": -0.46, "lengths_Å": {"Si72–F102": 1.56, "O70–C98": 1.44, "F102–C98": 3.23, "Si72–O70": 3.03}, "stiff_vibrations_per_cm": [1469, 1478, 1492, 3003, 3099, 3173], "bonded_neighbours_Å": {"O70": "C98 1.44, Si79 1.60", "Si72": "F92 1.56, F96 1.56, F102 1.56, F93 1.57", "C98": "H100 1.09, H101 1.09, H99 1.10, O70 1.44", "F102": "Si72 1.56"}, "bader_charges_e": {"O70": -1.39, "Si72": 3.29, "C98": 0.48, "F102": -0.83}, "gap_eV": {"r²SCAN+rVV10": 6.01, "HSE06-D3(BJ)": 7.09}, "dipole_e_Å": -0.84}, {"state": "the surface after the step", "is": "a minimum", "lengths_Å": {"O70–C98": 1.43}, "stiff_vibrations_per_cm": [1472, 1479, 1490, 2994, 3090, 3163], "bonded_neighbours_Å": {"O70": "C98 1.43, Si79 1.59", "C98": "H100 1.09, H101 1.09, H99 1.10, O70 1.43"}, "bader_charges_e": {"O70": -1.39, "C98": 0.5}, "gap_eV": {"r²SCAN+rVV10": 5.89, "HSE06-D3(BJ)": 6.97}, "band_edges_from_the_vacuum_eV": {"r²SCAN+rVV10": {"highest_filled": -8.11, "lowest_empty": -2.22}, "HSE06-D3(BJ)": {"highest_filled": -9.02, "lowest_empty": -2.04}}, "dipole_e_Å": -0.76}, {"state": "the leaving gas", "is": "a molecule of SiF₄", "lengths_Å": {"Si72–F102": 1.56}, "bonded_neighbours_Å": {"Si72": "F102 1.56, F96 1.56, F92 1.56, F93 1.56", "F102": "Si72 1.56"}, "bader_charges_e": {"Si72": 3.3, "F102": -0.82}, "homo_lumo_gap_eV": {"r²SCAN+rVV10": 10.51, "HSE06-D3(BJ)": 11.53}}]}, "structures": {"about": "Positions in Å of the reacting groups and the atoms that hold them, with the vacuum along +z. The minima and saddles are r²SCAN+rVV10's. The slab is periodic in its plane, so two bonded atoms may be printed a cell apart.", "the path's start": "O70 9.89 6.58 15.35; Si72 8.94 7.87 15.57; Si79 11.45 6.40 15.04; F92 9.05 8.72 14.25; F93 9.41 8.81 16.72; F96 7.45 7.44 15.75; C98 8.39 5.18 17.78; H99 9.19 4.62 17.29; H100 7.50 5.21 17.16; H101 8.17 4.74 18.76; F102 8.83 6.49 17.98", "the saddle": "O70 9.86 6.58 15.38; Si72 8.92 7.98 15.64; Si79 11.41 6.43 14.99; F92 9.63 8.68 14.32; F93 9.34 9.18 16.61; F96 7.47 7.94 14.97; C98 8.45 5.04 16.17; H99 9.39 4.51 16.18; H100 7.95 5.25 15.23; H101 7.90 5.12 17.10; F102 8.31 7.10 16.98", "the path's end": "O70 9.88 6.42 15.36; Si72 8.37 8.66 16.71; Si79 11.44 6.37 15.00; F92 9.53 9.32 15.89; F93 7.60 9.79 17.47; F96 7.38 7.89 15.78; C98 9.15 5.23 15.71; H99 9.49 4.37 15.11; H100 8.10 5.41 15.50; H101 9.30 5.00 16.77; F102 8.95 7.69 17.78"}, "notes_on_the_results": {"doubts": ["This is one patch of 1.5 nm² of one glass, whose sites differ from each other and from other patches'. It has strained small rings, and hollows about 5 Å deep. Its highest filled level lies at its back."]}, "run_times": ["search for the lowest product with the learned potential PET-MAD and D3(BJ), 2 runs (97 to 102 atoms): 406 to 598 s each on 16 vCPUs (AMD EPYC, Intel Xeon).", "relaxations with the learned potential PET-MAD and D3(BJ) (97 atoms): 411 s on 8 vCPUs (AMD EPYC).", "search for the step's paths with the learned potential PET-MAD and D3(BJ) (102 atoms): 2,968 s on 16 vCPUs (AMD EPYC).", "starts for a second search with the learned potential PET-MAD and D3(BJ) (102 atoms): 516 s on 8 vCPUs (AMD EPYC).", "searches for saddles and their ends with a learned potential, and not DFT (102 atoms): 125 s on one shared H100.", "single points on a second search's paths with the learned potential PET-MAD and D3(BJ) (102 atoms): 150 s on 4 vCPUs (AMD EPYC).", "first guesses at the step's saddles with the learned potential PET-MAD and D3(BJ) (102 atoms): 493 s on 16 vCPUs (AMD EPYC).", "relaxations with a learned potential, and not DFT (97 atoms): 36 s on one shared H100.", "checks of the proposed structures with the learned potential PET-MAD and D3(BJ) (102 atoms): 61 s on 8 vCPUs (AMD EPYC).", "single points of a molecule or a capped cluster in HSE06-D3(BJ), ωB97M-V, r²SCAN+rVV10, in a triple-zeta basis, in PySCF, 7 runs (5 to 14 atoms): 17 to 162 s each on 8 vCPUs (AMD EPYC).", "CCSD(T) of a molecule or a capped cluster in a triple-zeta basis, with MP2 in a quadruple-zeta one, in PySCF, 4 runs (5 to 9 atoms): 13 to 106 s each on 8 vCPUs (AMD EPYC).", "CCSD(T) of a molecule or a capped cluster in a triple-zeta basis, with MP2 in a quadruple-zeta one, in PySCF, 3 runs (14 atoms): 265 to 401 s each on 16 vCPUs (AMD EPYC)."]}